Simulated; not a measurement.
{"formula": "PaPuV2O8", "space_group": "P1", "property": "relaxed structure and formation energy", "method": {"name": "r²SCAN", "program": "dft", "known_error": "On compounds of Pa to Cm in our tests, with or without rVV10, it missed over 50 measured formation enthalpies by 0.07 to 0.08 eV per atom and 147 volumes by 2.2% on average. Its competing phases and elements may have used any of our builds. Put on one zero, their energies agreed within 0.13 meV per atom in nine of ten, but about one magnetic run in fifty ended in another state."}, "notes": ["A learned potential took the relaxation's first steps, and DFT finished it. No distortion of lower symmetry was looked for, except any that an order of spins or orbitals brings, so the crystal may be unstable against one.", "The values with spin–orbit coupling rest on a further run, with no atom moved and the spins started along c. All the others leave it out. With Pa to Cm we haven't tested the coupling's effect on the formation energy against measurement, and it can differ much between functionals and between programs.", "The hull is built from a list of measured and predicted phases of these elements, in the same method. Most of those were relaxed by a learned potential and then loosely by DFT, which in a few left the potential's cell as it was.", "In our tests the cohesive energies of 22 transition metals missed by 0.4 eV per atom on average, and a compound carries its elements' errors in proportion.", "In our tests the cohesive energies of Th to Cm missed by up to 1 eV per atom.", "The density takes Pu's mass number as 244.", "A label such as V1 counts that element's sites, in the structure's order.", "Our list of phases has no other structure of this formula, so none was compared.", "Few compounds of Pa have been made, so a missing competing phase is likelier than usual.", "A partly filled 5f shell has several states in r²SCAN, and a calculation can end in one that is up to 0.1 eV per atom above the lowest, with another gap and another ranking of the magnetic orders. An order of the 5f electrons can distort a crystal far more here than it really does: in our tests it strained a cubic one by 3.5%.", "The moments on plutonium are the spins alone, without the orbital moment, which opposes the spin and is usually as large or larger. The real moments on plutonium, and their order, may be quite different, or they may vanish.", "Protactinium and plutonium have no stable isotopes, so this crystal is radioactive.", "Without a U, r²SCAN can turn an insulating oxide or halide with moments into a metal.", "r²SCAN can give a metal moments that are too large, or that the real one lacks, and can choose the wrong order."], "caution": "Some of these results are doubtful; see the notes after them.", "structure": {"cell": {"a": 4.965, "b": 5.253, "c": 6.392, "alpha": 110.99, "beta": 109.47, "gamma": 97.31}, "sites": [["Pa", "1a", 0, 0, 0], ["Pu", "1a", 0.7689, 0.2747, 0.5374], ["V", "1a", 0.2291, 0.7305, 0.4546], ["V", "1a", 0.5437, 0.5462, 0.0923], ["O", "1a", 0.0954, 0.7021, 0.688], ["O", "1a", 0.1711, 0.2726, 0.8596], ["O", "1a", 0.3752, 0.8517, 0.2054], ["O", "1a", 0.3826, 0.4274, 0.3338], ["O", "1a", 0.593, 0.9782, 0.6792], ["O", "1a", 0.6881, 0.5874, 0.8608], ["O", "1a", 0.816, 0.3443, 0.1967], ["O", "1a", 0.944, 0.9007, 0.3361]], "relaxed_in": "r²SCAN", "before_relaxation": {"source": "a calculated one from the Alexandria database", "space_group": "I-4", "cell": {"a": 5.181, "c": 10.962}, "sites": [["Pa", "2a", 0, 0, 0], ["Pu", "2c", 0, 0.5, 0.25], ["V", "2b", 0, 0, 0.5], ["V", "2d", 0, 0.5, 0.75], ["O", "8g", 0.1796, 0.253, 0.8391], ["O", "8g", 0.1862, 0.7307, 0.4128]]}}, "values": {"formation_energy_eV_per_atom": -3.212, "energy_above_hull_meV_per_atom": 46, "cohesive_energy_eV_per_atom": 6.69, "band_gap_eV": 0.0, "states_at_fermi_level_per_eV_per_atom": 0.2, "unenhanced_sommerfeld_coefficient_mJ_per_K2_per_mol_of_atoms": 0.47, "density_g_per_cm3": 8.31, "volume_Å3_per_atom": 11.74, "magnetic_order": "ferromagnetic", "kind_of_order_is_decided_in_this_method": true, "net_moment_μB_per_formula_unit": 7.0, "formation_energy_with_spin_orbit_eV_per_atom": -3.228, "band_gap_with_spin_orbit_eV": 0.0, "states_at_fermi_level_with_spin_orbit_per_eV_per_atom": 0.18, "dimensions_of_bonding": 3, "is_polar": true, "nearest_neighbours_Å": {"V–O": 1.83, "Pa–O": 2.17, "Pu–O": 2.25}, "neighbours": {"Pa": "8 O at 2.17 to 2.48 Å", "Pu": "8 O at 2.25 to 2.45 Å", "V1 and V2": "6 O (4 at 1.83 to 1.93 and 2 at 2.18 to 2.31 Å)", "O1, O2, O5 and O6": "1 V at 1.83 to 1.91 Å, 1 Pu at 2.25 to 2.35 Å and 1 Pa at 2.17 to 2.30 Å", "O3, O4, O7 and O8": "2 V (1 at 1.86 to 1.93 and 1 at 2.18 to 2.31 Å), 1 Pa at 2.29 to 2.48 Å and 1 Pu at 2.34 to 2.45 Å"}, "shortest_distances_of_other_pairs_Å": {"V–V": 3.15, "Pu–V": 3.4, "Pa–V": 3.41, "Pa–Pu": 3.62}, "lowest_mixture_of_other_formulas": [{"formula": "V8O15", "space_group": "P-1", "share_of_atoms": 0.479, "formation_energy_eV_per_atom": -2.656, "structure_is_from": "the Materials Project"}, {"formula": "PaPu2O6", "space_group": "Immm", "share_of_atoms": 0.375, "formation_energy_eV_per_atom": -3.797, "structure_is_from": "Alexandria"}, {"formula": "Pa2O5", "space_group": "R-3m", "share_of_atoms": 0.146, "formation_energy_eV_per_atom": -3.848, "structure_is_from": "our own calculations"}], "energy_above_that_mixture_meV_per_atom": 46}, "notes_on_the_results": {"notes": ["The states at the Fermi level are averaged over about 0.1 eV. Its bands overlap so little that this average may be what gives it most of them, so they and the Sommerfeld coefficient are only rough.", "The crystal's structure is within 0.1 Å of space group C2.", "The crystal's relaxation began in space group I-4 with 12 atoms in the primitive cell, and didn't keep that symmetry.", "Through its 8 O, Pa shares edges with 4 Pu and 4 V, and corners with 4 V. Through its 8 O, Pu shares edges with 4 Pa and 4 V, and corners with 4 V. Through its 6 O, each V shares edges with 2 Pa, 2 Pu and 2 V, and corners with 2 Pa and 2 Pu.", "The formation energy is relative to tetragonal Pa, distorted δ-Pu (not its usual form, antiferromagnetic in r²SCAN, unlike the real metal), bcc V and O₂ molecules.", "Any gap is under 0.05 eV, as the valence and conduction bands touch or nearly do. r²SCAN puts the filled 5f levels of protactinium and plutonium too high and the empty ones too low, which can close a gap, and then makes its magnetic order unreliable.", "With spin–orbit coupling any gap is at most 0.02 eV."]}, "run_times": {"relaxation_and_ground_state": ["The learned potential PET-OMat, first guess at the structure, which DFT may not use (12 atoms): 13 s on 4 vCPUs (AMD EPYC).", "r²SCAN single point, 6 runs (12 atoms, spin-polarised): from 56 s (75 k-points) to 3.0 min (200 k-points, light settings) on 4 vCPUs (Intel Xeon), summing to 10 min.", "r²SCAN single point, 20 runs (spin-polarised): from 73 s (24 atoms, 100 k-points, light settings) to 26 min (24 atoms, 512 k-points) on 16 vCPUs, summing to 3.4 h.", "r²SCAN single point (48 atoms, 256 k-points, spin-polarised): 1.8 h on 32 vCPUs (Intel Xeon).", "r²SCAN relaxation, 7 runs (spin-polarised): from 43 s (12 atoms, 256 k-points, 2 steps) to 65 min (24 atoms, 160 k-points, 16 steps) on 16 vCPUs, summing to 2.2 h.", "r²SCAN relaxation (24 atoms, 140 k-points, spin-polarised, 39 steps): 2.0 h on 32 vCPUs (Intel Xeon).", "r²SCAN single point, with its SCF unconverged, 2 runs (spin-polarised): 9.5 min (24 atoms, 128 k-points, light settings) and 59 min (48 atoms, 256 k-points) on 16 vCPUs.", "r²SCAN relaxation, unfinished (48 atoms, 72 k-points, spin-polarised): 5.0 h on 16 vCPUs (Intel Xeon).", "r²SCAN relaxation, with its SCF unconverged (24 atoms, 140 k-points, spin-polarised): 8.1 min on 16 vCPUs (Intel Xeon).", "r²SCAN single point with band energies, 5 runs (12 atoms, 720 k-points, spin-polarised): from 3.6 min (bands at 424 k-points) to 12 min (bands at 45 k-points) on 16 vCPUs, summing to 41 min.", "r²SCAN single point with density of states (12 atoms, 175 k-points, 1,400-point k-mesh for the density of states, spin-polarised): 4.0 min on 16 vCPUs (Intel Xeon).", "r²SCAN+SOC single point with density of states (12 atoms, 175 k-points, 1,400-point k-mesh for the density of states): 23 min on 16 vCPUs (Intel Xeon).", "r²SCAN+SOC single point with band energies (12 atoms, 175 k-points, bands at 21 k-points): 13 min on 16 vCPUs (Intel Xeon).", "Together these used 331 vCPU-hours."]}}